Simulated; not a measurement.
{"formula": "CuSi2P3", "space_group": "Cc", "property": "Pockels effect", "method": {"name": "r²SCAN perturbation theory for χ⁽²⁾, the Raman tensors, the Born charges and the vibrations at Γ, in a clamped cell at 0 K and at low optical frequency", "program": "The DFT code, with our own scripts for combining those by Veithen, Gonze and Ghosez's formula", "known_error": "The error of these figures isn't known, since our tests against measurement counted no such run."}, "caution": "Some of these results are doubtful; see the notes after them.", "structure": {"cell": {"a": 6.383, "b": 11.104, "c": 6.389, "beta": 109.06}, "sites": [["Cu", "4a", 0, 0.0859, 0], ["Si", "4a", 0.0054, 0.249, 0.4969], ["Si", "4a", 0.4834, 0.0824, 0.4958], ["P", "4a", 0.1176, 0.0832, 0.3728], ["P", "4a", 0.1245, 0.2527, 0.8769], ["P", "4a", 0.1267, 0.4183, 0.3739]], "relaxed_in": "r²SCAN", "starting_structure": "a calculated one from the Alexandria database"}, "values": {"largest_r_pm_per_V": null, "largest_n3r_pm_per_V": null, "largest_n3r_over_the_permittivity_along_the_field_pm_per_V": null}, "ground_state": {"method": "r²SCAN", "program": "dft", "energy_above_hull_meV_per_atom": 0, "magnetic_order": "none"}, "notes_on_the_results": {"notes": ["This run failed a check, so its figures are only in these notes, as calculated, and aren't given as values. In r²SCAN the least direct gap is only 0.52 eV, which is too small for us to rely on a response of third order. The program's own bound on the numerical error of its third-order response, in r²SCAN, stayed over a quarter of the largest entry on the meshes that were tried.", "The electrons' response keeps r²SCAN's own gap, which is about 0.5 eV on its k-mesh, though a mesh can miss the band edges. The cell is clamped, as above its acoustic resonances, so the part that a piezoelectric strain adds is left out.", "r in pm/V, with its electrons' and its ions' parts in brackets, and x along a, y along b and z normal to both: r₂₁ = −1.57 (−1.38, −0.18), r₄₂ = +1.56 (+1.26, +0.31), r₆₂ = −1.51 (−1.39, −0.12), r₂₃ = +1.30 (+1.32, −0.02), r₃₃ = −0.77 (−0.56, −0.22), r₃₁ = −0.62 (−0.43, −0.18), and the other independent entries are smaller.", "The largest coefficient for any polarisation of the light and direction of the field is 2.58 pm/V, for light polarised at θ = 62° from z and φ = 118° from x, and a field at θ = 71° from z and φ = 120° from x. The clamped permittivity along that field is 14.2.", "Of that coefficient, taken as positive, the electrons give +2.29 pm/V and the ions +0.28. The ions' largest parts come from the vibrations at 491 cm⁻¹ (+0.16 pm/V, with its kinetic energy 58% on Si and 42% on P) and 499 cm⁻¹ (−0.10 pm/V, with 60% on Si and 40% on P).", "The electrons' refractive index n at low frequency is 3.480 for light polarised at θ = 61° from z and φ = 0° from x; 3.576 along b; 3.625 at θ = 29° from z and φ = 180° from x (x lies along a, and z is normal to a and b). A field E changes the refractive index n by −n³rE/2.", "The product n³r reaches 119 pm/V, for about the same light and field as r.", "The ratio of n³r to the clamped permittivity along the field reaches 8.43 pm/V, for about the same light and field as r.", "The k-points, the basis and the real-space grids leave an error of up to about 108% of the largest entry of χ⁽²⁾ or of the Raman tensors. That is the program's own bound, whose part from the k-points was 2 to 25 times the true error in our tests. Where copper's 3d shell is filled, it lies too high in r²SCAN, which tends to make the gap far too narrow, so the electrons' response may be several times too large.", "The remaining notes are on the crystal's structure and ground state.", "At its size, the gap in r²SCAN is typically 20 to 40% too narrow, by our tests, and can be under half the real one."]}, "run_times": {"this_property": ["r²SCAN DFPT Raman tensors and χ⁽²⁾ with their ground state, 2 runs (12 atoms, 6×6×6 k-mesh for the field's response in a reduced basis): 7.4 min (5×5×5 k-mesh) and 7.7 min (4×4×4 k-mesh) on 16 vCPUs (AMD EPYC).", "r²SCAN DFPT Γ-point phonons, permittivity and Born charges with their ground state (12 atoms, 192 k-points, 192-point k-mesh for the field's response in a reduced basis): 21 min on 16 vCPUs (AMD EPYC).", "Together these used 9.5 vCPU-hours."]}}